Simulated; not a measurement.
{"formula": "RbSrZnBr5", "space_group": "C2/c", "property": "relaxed structure and formation energy", "method": {"name": "r²SCAN+rVV10", "program": "dft"}, "notes": ["A learned potential took the relaxation's first steps, and DFT finished it. No distortion of lower symmetry was looked for, except any that an order of spins or orbitals brings, so the crystal may be unstable against one.", "The hull is built from a list of measured and predicted phases of these elements, in the same method. Most of those were relaxed by a learned potential and then loosely by DFT, which in a few left the potential's cell as it was.", "A label such as Br1 counts that element's sites, in the structure's order.", "The formation energy is relative to bcc Rb, fcc Sr (ferromagnetic in r²SCAN+rVV10, unlike the real metal; the moments lower that metal by about 8 meV per Sr atom), hcp Zn and solid Br₂.", "Our list of phases has no other structure of this formula, so none was compared.", "The gap of a halide in r²SCAN+rVV10 is typically 25 to 35% too narrow, by our tests."], "structure": {"cell": {"a": 9.535, "b": 12.847, "c": 10.301, "beta": 113.27}, "sites": [["Rb", "4e", 0, 0.3589, 0.25], ["Sr", "4a", 0, 0, 0], ["Zn", "4e", 0, 0.6848, 0.25], ["Br", "4e", 0, 0.1038, 0.25], ["Br", "8f", 0.1275, 0.2121, 0.6344], ["Br", "8f", 0.1712, 0.4235, 0.9406]], "relaxed_in": "r²SCAN+rVV10", "before_relaxation": {"source": "a calculated one from the Alexandria database", "space_group": "C2/c", "cell": {"a": 9.85, "b": 13.02, "c": 10.792, "beta": 113.99}, "sites": [["Rb", "4e", 0, 0.3519, 0.25], ["Sr", "4a", 0, 0, 0], ["Zn", "4e", 0, 0.6847, 0.25], ["Br", "4e", 0, 0.0945, 0.25], ["Br", "8f", 0.1202, 0.2126, 0.6334], ["Br", "8f", 0.1732, 0.4278, 0.928]]}}, "values": {"formation_energy_eV_per_atom": -1.761, "energy_above_hull_meV_per_atom": 53, "cohesive_energy_eV_per_atom": 3.24, "band_gap_eV": 4.37, "gap_is_direct": true, "least_direct_gap_eV": 4.37, "density_g_per_cm3": 3.66, "volume_Å3_per_atom": 36.23, "magnetic_order": "none", "dimensions_of_bonding": 3, "is_polar": false, "nearest_neighbours_Å": {"Zn–Br": 2.41, "Sr–Br": 2.9, "Rb–Br": 3.28}, "neighbours": {"Rb": "9 Br (5 at 3.28 to 3.43 and 4 at 4.11 to 4.20 Å) and 1 Zn at 4.19 Å", "Sr": "6 Br (2 at 2.90, 2 at 3.08 and 2 at 3.11 Å) [SrBr₆ octahedron, angles 82 to 98°]", "Zn": "4 Br (2 at 2.41 and 2 at 2.43 Å) [ZnBr₄ tetrahedron, angles 103 to 114°]", "Br1": "2 Sr at 2.90 Å (125° apart) and 1 Rb at 3.28 Å", "Br2": "1 Zn at 2.41 Å, 1 Sr at 3.08 Å and 2 Rb at 3.39 and 4.11 Å", "Br3": "1 Zn at 2.43 Å, 1 Sr at 3.11 Å and 2 Rb at 3.43 and 4.20 Å"}, "lowest_mixture_of_other_formulas": [{"formula": "RbSr2Br5", "space_group": "P2_1/c", "share_of_atoms": 0.5, "formation_energy_eV_per_atom": -2.347, "structure_is_from": "the Materials Project"}, {"formula": "ZnBr2", "space_group": "I4_1/acd", "share_of_atoms": 0.281, "formation_energy_eV_per_atom": -1.011, "structure_is_from": "the Materials Project"}, {"formula": "Rb2ZnBr4", "space_group": "P2_1/m", "share_of_atoms": 0.219, "formation_energy_eV_per_atom": -1.627, "structure_is_by_analogy": true}], "energy_above_that_mixture_meV_per_atom": 53}, "notes_on_the_results": {"notes": ["Through its 6 Br, Sr shares corners with 2 Sr (Sr–Br–Sr 125°) and 4 Zn. Through its 4 Br, Zn shares corners with 4 Sr. That count leaves out Rb.", "No moments survive from a start with parallel spins.", "The band gap is direct, at Γ."], "on_the_method": {"known_error": "On compounds with a large volume per atom in our tests, it missed measured formation enthalpies by 0.06 eV per atom and volumes by 1.7% on average. Its competing phases and elements may have used any of our builds. Put on one zero, their energies agreed within 0.13 meV per atom in nine of ten, but about one magnetic run in fifty ended in another state."}}, "run_times": {"relaxation_and_ground_state": ["The learned potential PET-MAD, first guess at the structure, which DFT may not use (16 atoms): 17 s on 4 vCPUs (AMD EPYC).", "r²SCAN+rVV10 single point (16 atoms, 18 k-points, spin-polarised): 10 s on 16 vCPUs (Intel Xeon).", "r²SCAN+rVV10 relaxation, 2 runs (16 atoms): 8 s (84 k-points, 2 steps) and 19 s (18 k-points, 6 steps) on 16 vCPUs.", "r²SCAN+rVV10 single point with band energies, 2 runs (16 atoms, 3×3×3 k-mesh): 7 s (bands at 5 k-points) and 17 s (bands at 54 k-points) on 16 vCPUs (Intel Xeon).", "Together these used 17 vCPU-minutes."]}}